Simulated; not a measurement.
{"formula": "BeO", "space_group": "P6_3mc", "property": "the elastic constants, and the bulk, shear and Young's moduli", "method": {"name": "small strains, starting from the crystal as relaxed in r²SCAN", "program": "VASP 6.6.1", "run_in": "r²SCAN", "as_run": ["VASP strained the relaxed crystal, in r²SCAN."], "in_general": "The cell is strained slightly along each independent direction, its atoms are relaxed, and the elastic constants are read from the stresses, in the ground state's own method and magnetic order. The moduli are Hill's means for a dense polycrystal at 0 K. They say how a perfect crystal gives at first, and nothing of when it yields or breaks. Our DFT code, VASP or ABINIT gives the forces and stresses, and our own scripts fit the constants to them. Outside our DFT code they also relax the atoms, and they correct VASP's stress for its cutoff."}, "notes": ["VASP strained the relaxed crystal, in r²SCAN."], "structure": {"cell": {"a": 2.695, "c": 4.375}, "sites": [["Be", "2b", "1/3", "2/3", 0], ["O", "2b", "1/3", "2/3", 0.3779]], "relaxed_in": "r²SCAN", "starting_structure": "a measured one from the Crystallography Open Database"}, "values": {"bulk_modulus_in_GPa": 220, "shear_modulus_in_GPa": 165, "Young's_modulus_in_GPa": 396}, "notes_on_the_results": {"notes": ["Elastic constants in GPa (atoms relaxed under strains of about 1%, x along a and y in the plane of a and b): C₁₁ = 455, C₁₂ = 120, C₁₃ = 85.2, C₃₃ = 491, C₄₄ = 147.", "A polycrystal, by Hill's mean: bulk modulus 220 GPa, shear modulus 165 GPa, Young's modulus 396 GPa, Poisson's ratio 0.20."]}, "run_times": {"this_calculation": ["The learned potential PET-OMat, finite-difference Hessian to precondition DFT's relaxation, 4 runs (4 atoms): 9 to 10 s each on 4 vCPUs (AMD EPYC), summing to 37 s.", "VASP, r²SCAN relaxation in a fixed cell for the elastic constants, 4 runs (4 atoms, 847 k-points): from 56 s (2 steps) to 2.9 min (3 steps) on 4 vCPUs (AMD EPYC), summing to 7.5 min.", "Together these used 33 vCPU-minutes."]}}